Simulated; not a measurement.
{"formula": "TlYGeTe3", "space_group": "P2_1/m", "property": "electric field gradients and quadrupole couplings", "method": {"name": "r²SCAN+rVV10", "program": "dft", "known_error": "In our tests on 74 crystals, 83 quadrupole couplings of various elements lay typically 10% from the measured ones, and within 25% four times in five, though small ones can be far off."}, "notes": ["The gradients are for atoms at rest. Vzz is the tensor's principal value of largest size. A coupling is the size of eQVzz/h, for the isotope's tabulated quadrupole moment Q (Stone, IAEA, INDC(NDS)-0833, 2021). A site's number counts its element's sites in the structure's order.", "Spin–orbit coupling is left out, which can move the gradients at and beside Tl and Te. In our tests it moved some heavy elements' by next to nothing, and Bi's in Bi₂Se₃ by over half.", "We haven't compared a gradient at Tl with measurement, so the known error doesn't cover it.", "The remaining notes are on the crystal's structure and ground state.", "Without spin–orbit coupling, a narrow gap in r²SCAN+rVV10 of a compound of Sb, Te, Hg or Tl can be too wide as well as too narrow.", "With spin–orbit coupling a gap in r²SCAN+rVV10 is usually too narrow, so it needn't be nearer the real one than the gap without."], "structure": {"cell": {"a": 8.775, "b": 4.23, "c": 11.397, "beta": 106.71}, "sites": [["Tl", "2e", 0.2399, 0.25, 0.2893], ["Y", "2e", 0.6389, 0.25, 0.1595], ["Ge", "2e", 0.1215, 0.25, 0.5528], ["Te", "2e", 0.0959, 0.25, 0.7824], ["Te", "2e", 0.6251, 0.25, 0.8892], ["Te", "2e", 0.6604, 0.25, 0.4344]], "relaxed_in": "r²SCAN+rVV10", "starting_structure": "a calculated one from the Alexandria database"}, "values": {"sites": {"Tl": {"Vzz_1e21_V_per_m2": 7.68, "asymmetry": 0.62}, "Y": {"Vzz_1e21_V_per_m2": -1.26, "asymmetry": 0.4}, "Ge": {"Vzz_1e21_V_per_m2": -4.72, "asymmetry": 0.54, "Vzz_axis": "at 27° to its shortest bond (to Te)", "isotope": "73Ge", "quadrupole_coupling_size_MHz": 22.4, "highest_NQR_line_MHz": 3.64}, "Te1": {"Vzz_1e21_V_per_m2": 36.6, "asymmetry": 0.22}, "Te2": {"Vzz_1e21_V_per_m2": 6.45, "asymmetry": 0.53}, "Te3": {"Vzz_1e21_V_per_m2": -31.3, "asymmetry": 0.55}}}, "ground_state": {"method": "r²SCAN+rVV10", "program": "dft", "energy_above_hull_meV_per_atom": 44, "magnetic_order": "none"}, "notes_on_the_results": {"notes": ["By Löwdin's projections, Ge's p orbital along the axis of Vzz holds 0.81 electrons, and the two across it 0.74 each on average. These counts move charge from anions to cations, so they compare only between sites with like neighbours, and to about 0.03 electron. In our tests an imbalance of under 0.2 electron followed the gradient poorly."]}, "run_times": {"this_property": ["r²SCAN+rVV10 single point with electric field gradients (12 atoms, 100 k-points): 18 s on 16 vCPUs (Intel Xeon).", "r²SCAN+rVV10 single point (12 atoms, 100 k-points): 29 s on 16 vCPUs (Intel Xeon).", "Together these used 13 vCPU-minutes."]}}